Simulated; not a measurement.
{"formula": "Na2CeN2", "space_group": "P-3m1", "property": "band gap", "method": {"name": "HSE06, without phonons or spin–orbit coupling, but for the values that name the coupling", "program": "dft", "known_error": "In our three tests on gaps that end in an empty f level, HSE06 without spin–orbit coupling lay 0 to 1.1 eV above the measured optical gap."}, "notes": ["HSE06's band edges were sought on its k-mesh, at points where the ground state's bands lie at or near their edges, and where its own levels pointed to a narrower gap. So a place that symmetry doesn't fix is usually taken from those bands, and is only rough.", "Coordinates of k are in the reciprocal axes of the conventional cell."], "caution": "The crystal's structure or ground state is in some doubt; see the notes after the results.", "values": {"band_gap_eV": 2.82, "gap_type": "indirect", "valence_top_at": "K", "conduction_bottom_at": "near k = (0.17, 0.17, 0.5)", "least_direct_gap_eV": 2.87, "least_direct_gap_at": "K", "band_gap_with_spin_orbit_eV": 2.78}, "structure": {"cell": {"a": 3.704, "c": 6.266}, "sites": [["Na", "2d", "1/3", "2/3", 0.3717], ["Ce", "1a", 0, 0, 0], ["N", "2d", "1/3", "2/3", 0.8107]], "relaxed_in": "r²SCAN+rVV10", "starting_structure": "a calculated one from the Alexandria database"}, "ground_state": {"method": "r²SCAN+rVV10", "program": "dft", "energy_above_hull_meV_per_atom": 62, "band_gap_eV": 1.52, "magnetic_order": "none"}, "notes_on_the_results": {"notes": ["The gap with spin–orbit coupling is HSE06's, less the 0.04 eV that the coupling takes from the gap in r²SCAN on this structure.", "The remaining notes are on the crystal's structure and ground state.", "The crystal's strongest bonds, judged by their lengths, formed layers before its relaxation, and now form a three-dimensional network."]}, "run_times": {"this_property": ["HSE06 single point with band energies (5 atoms, 144 k-points, bands at 3 k-points): 19 s on 16 vCPUs (Intel Xeon).", "r²SCAN single point, 2 runs (5 atoms): 5 s (144 k-points) and 7 s (600 k-points) on 4 vCPUs (Intel Xeon).", "r²SCAN single point with band energies, 3 runs (5 atoms, 144 k-points): from 6 s (bands at 42 k-points) to 8 s (bands at 83 k-points) on 4 vCPUs (Intel Xeon), summing to 22 s.", "r²SCAN+SOC single point with band energies (5 atoms, 144 k-points, with a search for the band edges over many further k-points): 8 s on 16 vCPUs (Intel Xeon).", "Together these used 9.5 vCPU-minutes.", "Of these, the runs added for a study of the band edges with spin–orbit coupling (methods run: r²SCAN, r²SCAN+SOC) used 4.4 vCPU-minutes.", "A calculation may also rest on runs that weren't added for it."]}}